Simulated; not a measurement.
{"formula": "Co3Ni4", "space_group": "I4/mmm", "property": "surface energy and work function", "of": {"face": "(1 0 7)", "termination": "Co3Ni4, with Co3Ni4 at 2.01 Å beneath it as cut"}, "method": {"name": "r²SCAN on a slab", "program": "dft", "known_error": "In our r²SCAN tests on four faces of Fe and Ni, work functions were 0.25 to 1.0 eV too low, and Fe's mean surface energy matched measurement; other magnets' are untested."}, "notes": ["The slab was started in the crystal's magnetic order, and no other was tried at the face.", "The surface stress is rough: in our test on one face of a metal, it went from 0.8 to 1.9 N/m with the mesh and the thickness.", "The moments are sizes, for each element's outermost atoms, however deep those lie. Each is within a sphere whose radius is about 0.4 of its atom's shortest bond, so a change in that bond at the face changes the value by that alone.", "The slab is bare and stoichiometric. A learned potential (PET-OMat) chose its cut and starting positions, from which r²SCAN relaxed it. A reconstruction may have been missed, and no other thickness was tried.", "The remaining notes are on the crystal's structure and ground state.", "r²SCAN puts the magnetic metals Cr, Fe and Co too low in energy beside many of their compounds, so one that has been made can seem unstable, most of all where that element is among its competing phases.", "r²SCAN can give a metal moments that are too large, or that the real one lacks, and can choose the wrong order."], "values": {"surface_energy_J_per_m2": 2.23, "work_function_eV": 4.95, "tensile_surface_stress_averaged_over_directions_N_per_m": 2.3, "outer_atoms_move_out_from_slab_middle_A": {"Ni": -0.03, "Co": -0.05}, "moment_within_spheres_of_topmost_atoms_μB": {"Ni": 0.81, "Co": 2.03}, "their_moment_within_spheres_in_the_crystal_μB": {"Ni": 0.74, "Co": 1.98}}, "structure": {"cell": {"a": 2.459, "c": 24.513}, "sites": [["Co", "2a", 0, 0, 0], ["Co", "4e", 0, 0, 0.2855], ["Ni", "4e", 0, 0, 0.1434], ["Ni", "4e", 0, 0, 0.4287]], "relaxed_in": "r²SCAN", "starting_structure": "a calculated one from the Alexandria database", "slab": {"atoms": 42, "thickness_A": 12.1, "surface_cell": {"a": 2.46, "b": 15.03, "gamma": 94.7}}}, "ground_state": {"method": "r²SCAN", "program": "dft", "energy_above_hull_meV_per_atom": 19, "magnetic_order": "ferromagnetic"}, "notes_on_the_results": {"notes": ["The cut breaks 21.7 Co–Ni (2.46 Å), 21.7 Ni–Ni (2.46 to 2.48 Å) and 13.6 Co–Co (2.46 Å) bonds per nm², for the two new faces together."]}, "run_times": {"this_property": ["The learned potential PET-OMat, first guess at the structure, which DFT may not use (7 atoms): 9 s on 4 vCPUs (Intel Xeon).", "The learned potential PET-OMat, screening and relaxations of candidate slabs, 3 runs (at most 96 atoms): from 24 s (1 face) to 57 s (14 faces) on 16 vCPUs (AMD EPYC), summing to 1.9 min.", "r²SCAN relaxation in a fixed cell (42 atoms, 45 k-points, spin-polarised, cell with vacuum, 4 steps): 8 s on one H100 GPU.", "r²SCAN relaxation in a fixed cell (7 atoms, 225 k-points, spin-polarised, cell with vacuum, 4 steps): 42 s on 4 vCPUs (Intel Xeon 6975P-C).", "r²SCAN relaxation in a fixed cell (35 atoms, 45 k-points, spin-polarised, cell with vacuum, 4 steps): 4.0 min on 16 vCPUs (Intel Xeon).", "r²SCAN single point, 2 runs (spin-polarised): 8 s (7 atoms, 2,904 k-points) and 9 s (42 atoms, 88 k-points, cell with vacuum) on one H100 GPU.", "r²SCAN single point, 2 runs (7 atoms, spin-polarised): 44 s (484 k-points, cell with vacuum) and 85 s (2,904 k-points) on 4 vCPUs.", "r²SCAN single point, 2 runs (spin-polarised): 2.9 min (7 atoms, 2,970 k-points) and 13 min (35 atoms, 110 k-points, cell with vacuum) on 16 vCPUs (Intel Xeon).", "Together these used 6.1 vCPU-hours and 25 s of an H100.", "These runs were for 3 cuts of its faces together."]}}